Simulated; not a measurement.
{"formula": "Sr2Ir2GaSn3", "space_group": "Cm", "property": "relaxed structure and formation energy", "method": {"name": "r²SCAN", "program": "dft", "known_error": "On alloys and other crystals with few anions or none in our tests, it missed measured formation enthalpies by 0.05 eV per atom and volumes by 1.5% on average. Its competing phases and elements may have used any of our builds. Put on one zero, their energies agreed within 0.13 meV per atom in nine of ten, but about one magnetic run in fifty ended in another state."}, "notes": ["A learned potential took the relaxation's first steps, and DFT finished it. No distortion of lower symmetry was looked for, except any that an order of spins or orbitals brings, so the crystal may be unstable against one.", "The values with spin–orbit coupling rest on a further run, with no atom moved. All the others leave it out.", "The hull is built from a list of measured and predicted phases of these elements, in the same method. Most of those were relaxed by a learned potential and then loosely by DFT, which in a few left the potential's cell as it was.", "In our tests the cohesive energies of 22 transition metals missed by 0.4 eV per atom on average, and a compound carries its elements' errors in proportion.", "The states at the Fermi level are averaged over about 0.1 eV.", "A label such as Sr1 counts that element's sites, in the structure's order.", "The formation energy is relative to fcc Sr (ferromagnetic in r²SCAN, unlike the real metal; the moments lower that metal by about 8 meV per Sr atom), fcc Ir, α-Ga and grey Sn.", "Our list of phases has no other structure of this formula, so none was compared.", "r²SCAN puts grey tin, the reference for Sn, about 0.1 eV per atom too far below white tin, the metal (against the real difference in Mehl et al., arXiv:2010.07168). So a metal's formation energy can be about 0.1 eV too high for each Sn atom, as our fit to measured intermetallics also finds, with a wide scatter. That changes its energy above the hull only where elemental Sn is a competing phase."], "structure": {"cell": {"a": 11.657, "b": 4.326, "c": 7.506, "beta": 89.99}, "sites": [["Sr", "2a", 0, 0, 0], ["Sr", "2a", 0.1196, 0, 0.4812], ["Ir", "2a", 0.2695, 0, 0.0074], ["Ir", "2a", 0.8364, 0, 0.4986], ["Ga", "2a", 0.7329, 0, 0.193], ["Sn", "2a", 0.3986, 0, 0.7016], ["Sn", "2a", 0.4027, 0, 0.2998], ["Sn", "2a", 0.7085, 0, 0.8056]], "relaxed_in": "r²SCAN", "before_relaxation": {"source": "a calculated one from the Open Quantum Materials Database", "space_group": "Cm", "cell": {"a": 11.543, "b": 4.376, "c": 7.576, "beta": 90.01}, "sites": [["Sr", "2a", 0, 0, 0], ["Sr", "2a", 0.1255, 0, 0.481], ["Ir", "2a", 0.2718, 0, 0.0054], ["Ir", "2a", 0.8422, 0, 0.496], ["Ga", "2a", 0.7292, 0, 0.1926], ["Sn", "2a", 0.4061, 0, 0.6997], ["Sn", "2a", 0.409, 0, 0.2977], ["Sn", "2a", 0.7098, 0, 0.8028]]}}, "values": {"formation_energy_eV_per_atom": -0.605, "energy_above_hull_meV_per_atom": 27, "cohesive_energy_eV_per_atom": 4.41, "band_gap_eV": 0.0, "states_at_fermi_level_per_eV_per_atom": 0.47, "unenhanced_sommerfeld_coefficient_mJ_per_K2_per_mol_of_atoms": 1.1, "density_g_per_cm3": 8.65, "volume_Å3_per_atom": 23.66, "magnetic_order": "none", "formation_energy_with_spin_orbit_eV_per_atom": -0.597, "band_gap_with_spin_orbit_eV": 0.0, "states_at_fermi_level_with_spin_orbit_per_eV_per_atom": 0.47, "dimensions_of_bonding": 3, "is_polar": true, "nearest_neighbours_Å": {"Ir–Ga": 2.59, "Ir–Sn": 2.69, "Sr–Ir": 3.14}, "neighbours": {"Sr1": "3 Ir (1 at 3.14 and 2 at 3.45 Å), 7 Sn at 3.32 to 3.70 Å, 3 Ga (1 at 3.43 and 2 at 3.76 Å) and 2 Sr at 3.87 and 4.14 Å", "Sr2": "3 Ir (1 at 3.30 and 2 at 3.33 Å), 2 Ga at 3.33 Å, 8 Sn at 3.42 to 3.75 Å and 2 Sr at 3.87 and 4.14 Å [1 more Ir at 3.96 Å]", "Ir1": "2 Ga at 2.61 Å, 4 Sn (1 at 2.69, 2 at 2.73 and 1 at 2.74 Å) and 3 Sr (1 at 3.14 and 2 at 3.45 Å)", "Ir2": "1 Ga at 2.59 Å, 5 Sn at 2.74 Å and 3 Sr (1 at 3.30 and 2 at 3.33 Å)", "Ga": "3 Ir (1 at 2.59 and 2 at 2.61 Å), 3 Sn (1 at 2.92 and 2 at 3.04 Å) and 5 Sr (2 at 3.33, 1 at 3.43 and 2 at 3.76 Å)", "Sn1": "3 Ir at 2.74 Å, 3 Sn (1 at 3.02 and 2 at 3.19 Å) and 5 Sr (2 at 3.33, 1 at 3.65 and 2 at 3.75 Å) [1 more Sn at 3.70 Å]", "Sn2": "3 Ir (1 at 2.69 and 2 at 2.74 Å), 1 Sn at 3.02 Å, 2 Ga at 3.04 Å and 5 Sr (2 at 3.32, 1 at 3.57 and 2 at 3.59 Å)", "Sn3": "3 Ir (2 at 2.73 and 1 at 2.74 Å), 1 Ga at 2.92 Å, 2 Sn at 3.19 Å and 5 Sr (2 at 3.42, 2 at 3.57 and 1 at 3.70 Å) [1 more Sn at 3.70 Å]"}, "lowest_mixture_of_other_formulas": [{"formula": "SrIrSn2", "space_group": "Cmcm", "share_of_atoms": 0.611, "formation_energy_eV_per_atom": -0.606, "structure_is_by_analogy": true}, {"formula": "SrSn", "space_group": "Cmcm", "share_of_atoms": 0.139, "formation_energy_eV_per_atom": -0.795, "structure_is_from": "the Materials Project"}, {"formula": "SrIr2Ga2", "space_group": "Fddd", "share_of_atoms": 0.139, "formation_energy_eV_per_atom": -0.674, "structure_is_by_analogy": true}, {"formula": "Ir3Ga5", "space_group": "P-4n2", "share_of_atoms": 0.111, "formation_energy_eV_per_atom": -0.517, "structure_is_from": "the Materials Project"}], "energy_above_that_mixture_meV_per_atom": 27}, "notes_on_the_results": {"notes": ["No lower state came from starting with parallel or opposed spins."]}, "run_times": {"relaxation_and_ground_state": ["The learned potential PET-MAD, first guess at the structure, which DFT may not use (8 atoms): 13 s on 4 vCPUs (AMD EPYC).", "r²SCAN single point, 7 runs (8 atoms): from 14 s (162 k-points, light settings) to 30 s (162 k-points, spin-polarised, light settings) on 4 vCPUs (AMD EPYC), summing to 2.5 min.", "r²SCAN single point, 5 runs: from 11 s (16 atoms, 81 k-points, spin-polarised, light settings) to 19 s (16 atoms, 96 k-points, spin-polarised, light settings) on 16 vCPUs (AMD EPYC), summing to 80 s.", "r²SCAN relaxation, 2 runs (8 atoms): 22 s (225 k-points, 6 steps) and 26 s (540 k-points, 4 steps) on 16 vCPUs (AMD EPYC).", "r²SCAN single point with band energies (8 atoms, 240 k-points, bands at 315 k-points): 26 s on 16 vCPUs (AMD EPYC).", "r²SCAN single point with density of states (8 atoms, 108 k-points, 864-point k-mesh for the density of states): 10 s on 16 vCPUs (AMD EPYC).", "r²SCAN+SOC single point with density of states (8 atoms, 108 k-points, 864-point k-mesh for the density of states): 51 s on 16 vCPUs (AMD EPYC).", "Together these used 68 vCPU-minutes."]}}